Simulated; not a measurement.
{"formula": "Sc2FePt3Si4", "space_group": "P-4m2", "property": "relaxed structure and formation energy", "method": {"name": "r²SCAN", "program": "dft", "known_error": "On magnetic metals in our tests, it missed measured formation enthalpies by 0.08 eV per atom and volumes by 2% on average. Its competing phases and elements may have used any of our builds. Put on one zero, their energies agreed within 0.13 meV per atom in nine of ten, but about one magnetic run in fifty ended in another state."}, "notes": ["A learned potential took the relaxation's first steps, and DFT finished it. No distortion of lower symmetry was looked for, except any that an order of spins or orbitals brings, so the crystal may be unstable against one.", "The values with spin–orbit coupling rest on a further run, with no atom moved and the spins started along c. All the others leave it out.", "The hull is built from a list of measured and predicted phases of these elements, in the same method. Most of those were relaxed by a learned potential and then loosely by DFT, which in a few left the potential's cell as it was.", "In our tests the cohesive energies of 22 transition metals missed by 0.4 eV per atom on average, and a compound carries its elements' errors in proportion.", "The states at the Fermi level are averaged over about 0.1 eV.", "A label such as Pt1 counts that element's sites, in the structure's order.", "The formation energy is relative to hcp Sc (ferromagnetic in r²SCAN, unlike the real metal; the moments lower that metal by about 40 meV per Sc atom), ferromagnetic bcc Fe, fcc Pt and diamond Si.", "Our list of phases has no other structure of this formula, so none was compared.", "r²SCAN puts the magnetic metals Cr, Fe and Co too low in energy beside many of their compounds, so one that has been made can seem unstable, most of all where that element is among its competing phases. In our tests, the formation energies of CoSb, Co₂P, Zr₂Co, HfCo₂, FeGe, FeSi and Cr₃Si lay about 0.1 to 0.2 eV per atom above measured ones, but those of Pt's alloys with Cr or Fe (CrPt₃, FePt, FePt₃ and Fe₃Pt) lay about as far below.", "r²SCAN can give a metal moments that are too large, or that the real one lacks, and can choose the wrong order."], "caution": "Some of these results are doubtful; see the notes after them.", "structure": {"cell": {"a": 3.885, "c": 10.462}, "sites": [["Sc", "2g", 0, 0.5, 0.2336], ["Fe", "1a", 0, 0, 0], ["Pt", "1b", 0.5, 0.5, 0], ["Pt", "2g", 0, 0.5, 0.6384], ["Si", "1c", 0.5, 0.5, 0.5], ["Si", "1d", 0, 0, 0.5], ["Si", "2g", 0, 0.5, 0.8641]], "relaxed_in": "r²SCAN", "before_relaxation": {"source": "a calculated one from the Alexandria database", "space_group": "P-4m2", "cell": {"a": 3.919, "c": 10.342}, "sites": [["Sc", "2g", 0, 0.5, 0.2307], ["Fe", "1a", 0, 0, 0], ["Pt", "1b", 0.5, 0.5, 0], ["Pt", "2g", 0, 0.5, 0.6407], ["Si", "1c", 0.5, 0.5, 0.5], ["Si", "1d", 0, 0, 0.5], ["Si", "2g", 0, 0.5, 0.8706]]}}, "values": {"formation_energy_eV_per_atom": -0.909, "energy_above_hull_meV_per_atom": 70, "cohesive_energy_eV_per_atom": 5.75, "band_gap_eV": 0.0, "states_at_fermi_level_per_eV_per_atom": 0.46, "unenhanced_sommerfeld_coefficient_mJ_per_K2_per_mol_of_atoms": 1.09, "density_g_per_cm3": 8.87, "volume_Å3_per_atom": 15.79, "magnetic_order": "antiferromagnetic", "kind_of_order_is_decided_in_this_method": true, "net_moment_μB_per_formula_unit": 0.0, "formation_energy_with_spin_orbit_eV_per_atom": -0.906, "band_gap_with_spin_orbit_eV": 0.0, "states_at_fermi_level_with_spin_orbit_per_eV_per_atom": 0.47, "dimensions_of_bonding": 3, "is_polar": false, "nearest_neighbours_Å": {"Pt–Si": 2.36, "Fe–Si": 2.41, "Sc–Si": 2.93}, "neighbours": {"Sc": "8 Si (4 at 2.93 and 4 at 3.40 Å), 6 Pt (4 at 3.06 and 2 at 3.12 Å) and 2 Fe at 3.12 Å", "Fe": "4 Si at 2.41 Å, 4 Pt at 2.75 Å and 4 Sc at 3.12 Å [distorted cuboctahedron]", "Pt1": "4 Si at 2.41 Å, 4 Fe at 2.75 Å and 4 Sc at 3.12 Å [distorted cuboctahedron]", "Pt2": "5 Si (1 at 2.36 and 4 at 2.42 Å) and 4 Sc at 3.06 Å", "Si1 and Si2": "4 Pt at 2.42 Å, 4 Si at 2.75 Å and 4 Sc at 3.40 Å", "Si3": "3 Pt (1 at 2.36 and 2 at 2.41 Å), 2 Fe at 2.41 Å and 4 Sc at 2.93 Å"}, "shortest_distances_of_other_pairs_Å": {"Sc–Sc": 3.89, "Fe–Fe": 3.89, "Pt–Pt": 3.89}, "lowest_mixture_of_other_formulas": [{"formula": "Sc5Pt9Si7", "space_group": "P-6", "share_of_atoms": 0.525, "formation_energy_eV_per_atom": -1.187, "structure_is_from": "the Materials Project"}, {"formula": "ScPtSi", "space_group": "Pnma", "share_of_atoms": 0.225, "formation_energy_eV_per_atom": -1.272, "structure_is_from": "the Materials Project"}, {"formula": "FeSi2", "space_group": "Cmce", "share_of_atoms": 0.15, "formation_energy_eV_per_atom": -0.284, "structure_is_from": "the Materials Project"}, {"formula": "FeSi", "space_group": "P2_13", "share_of_atoms": 0.1, "formation_energy_eV_per_atom": -0.276, "structure_is_from": "the Materials Project"}], "energy_above_that_mixture_meV_per_atom": 70}, "notes_on_the_results": {"notes": ["In its magnetic order, a distortion strains the crystal by up to 1.1% and shifts atoms by up to 0.05 Å, which is averaged out in the structure that is given."]}, "run_times": {"relaxation_and_ground_state": ["The learned potential PET-OMat, first guess at the structure, which DFT may not use (10 atoms): 7 s on 4 vCPUs (Intel Xeon).", "r²SCAN single point, 10 runs: from 10 s (10 atoms, 294 k-points, light settings) to 22 s (20 atoms, 150 k-points, light settings) on 4 vCPUs (AMD EPYC), summing to 3.0 min.", "r²SCAN single point, 10 runs (spin-polarised): from 12 s (20 atoms, 147 k-points, light settings) to 53 s (20 atoms, 300 k-points) on 16 vCPUs (AMD EPYC), summing to 4.6 min.", "r²SCAN relaxation, 8 runs: from 16 s (10 atoms, 256 k-points, spin-polarised, 2 steps) to 57 s (20 atoms, 135 k-points, spin-polarised, 7 steps) on 16 vCPUs (AMD EPYC), summing to 4.1 min.", "r²SCAN single point with band energies (20 atoms, 300 k-points, bands at 162 k-points, spin-polarised): 1.7 min on 16 vCPUs (AMD EPYC).", "r²SCAN single point with density of states (20 atoms, 72 k-points, 576-point k-mesh for the density of states, spin-polarised): 48 s on 16 vCPUs (AMD EPYC).", "r²SCAN+SOC single point with density of states (20 atoms, 72 k-points, 576-point k-mesh for the density of states): 93 s on 16 vCPUs (AMD EPYC).", "Together these used 3.6 vCPU-hours."]}}